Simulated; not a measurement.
{"formula": "LaCuOSe", "space_group": "P4/nmm", "property": "an insulator's band gap by Slater's half-occupation idea, a semilocal stand-in for GW", "method": {"name": "the DFT-1/2 method, starting from the crystal as relaxed in r²SCAN", "program": "VASP 6.6.1; Quantum ESPRESSO 7.5 for the free atoms' tabulated potentials", "run_in": "PBEsol-1/2", "in_general": "Ferreira, Marques and Teles's method (2008) adds to PBEsol the change in an atom's potential on losing half an electron, cut off to give the widest gap. It is self-consistent, without spin–orbit coupling. Against Tran and Blaha's measured gaps (2017), ours average 0.3 eV too wide for 32 semiconductors (at worst 1.0), and too narrow for five wide-gap oxides (0.5), seven wide-gap halides (1.0), and copper(I) oxide and halides (0.9). Quantum ESPRESSO's atomic code gives that change in the potential, and VASP the levels. Our own scripts trim the change, add it to the PAW data, choose the shells and radii, and find the band edges.", "caveats": ["The compounds of copper(I) that we compared with measurement have much Cu d at the top too. On average the gaps of three halides and an oxide came out 0.9 eV too narrow, and those of six chalcopyrites with S, Se or Te 0.3 eV.", "Its base functional and its rule for d shells were kept here partly because the alternatives overshot measured gaps further, and this crystal may have been among those compared."]}, "notes": ["In plain PBEsol, the valence top's projection on the atoms' orbitals is 53% Cu d and 39% Se p. Half an electron was taken from each of Cu 3d and Se 4p."], "structure": {"origin_choice": 2, "cell": {"a": 4.057, "c": 8.815}, "sites": [["La", "2c", 0.25, 0.25, 0.3596], ["Cu", "2a", 0.75, 0.25, 0], ["O", "2b", 0.75, 0.25, 0.5], ["Se", "2c", 0.25, 0.25, 0.8331]], "relaxed_in": "r²SCAN", "starting_structure": "a measured one from the Crystallography Open Database"}, "values": {"band_gap_in_PBEsol-1/2_in_eV": 2.67, "excess_of_the_least_direct_gap_over_the_band_gap_in_PBEsol-1/2_in_eV": 0}, "notes_on_the_results": {"notes": ["Band gap in PBEsol-1/2, by VASP, on the structure that r²SCAN gave: 2.67 eV, direct, at Γ.", "The radii were scanned on a coarser k-mesh, where plain PBEsol gives a gap of 1.46 eV. With Cu 3d's potential cut off at 0.88, 1.03 and 1.20 Å, the gap is 2.63, 2.67 and 2.63 eV, against 1.91 without it, so 1.02 Å was taken, at the peak of a curve through those. With Se 4p's potential cut off at 1.66, 1.95 and 2.28 Å, the gap is 2.57, 2.67 and 2.58 eV, against 1.81 without it, so 1.95 Å was taken.", "With the correction, the projection is 51% Cu d and 37% Se p at the valence top, and 22% La f, 20% Cu s, 18% Se s and 12% La d at the conduction bottom. The compounds of copper(I) that we compared with measurement have much Cu d at the top too. On average the gaps of three halides and an oxide came out 0.9 eV too narrow, and those of six chalcopyrites with S, Se or Te 0.3 eV.", "Band gap in r²SCAN itself, by our DFT code in the ground state: 1.84 eV, direct, at Γ."]}, "run_times": {"this_calculation": ["VASP, PBEsol-1/2 ground state and band-edge search, with the coarser runs that choose the correction (8 atoms, 64 k-points): 2.8 min on 16 vCPUs (AMD EPYC)."]}}